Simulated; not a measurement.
{"series": "addition to dangling bonds, as the face changes (reaction: SiH₂(g) → SiH₂*; crystal: 4H-SiC; cover of the other sites: H; site: an atom of a step's edge and the lower terrace's nearest)", "what_changes": "the face", "about": "These values are gathered from the members' own records, and the series may have further members that aren't given here. A pair of members is compared in the methods that have both. The methods disagree on it if two put it in opposite orders, each by more than any stated margin, and it's otherwise too close to tell if one is within that margin. Signs are counted likewise. A percentage is null where the mean size is within the margin. Agreement between methods doesn't show that they're right.", "quantities": [{"quantity": "the largest rise on the whole way from the reactants to the products, any desorption included, in eV", "methods_and_checks": ["Plane-wave PAW DFT on slabs in the DFT code, with no zero-point terms. A learned potential proposed the structures, r²SCAN+rVV10 converged them, and any other method is a single point on those. This sort of step missed our check against measurements. Against the measured activation energy of acetylene's sticking on Si(001), with zero-point terms added and the lowest of our mechanisms, r²SCAN+rVV10 was 0.50 eV too low (311% of its size). On the same structures the error was 0.48 eV (302%) in HSE06-D3(BJ), 0.41 eV (255%) in rev-vdW-DF2, 0.01 eV (6%) in RPBE. An apparent activation energy of sticking is only a rough measure of the saddle's energy from the gas. RPBE has no dispersion term, so can put a state that dispersion binds, as it does a large adsorbed molecule, far too high. The methods' agreement is therefore also counted without it."], "members": [{"member": "(000-1) with bilayer steps, at an atom of a step's edge and the lower terrace's nearest (bare Si and bare C)", "note": "No saddle was found. Its own record lists a doubt.", "r²SCAN+rVV10": 0.0}, {"member": "(0001) with bilayer steps, at an atom of a step's edge and the lower terrace's nearest (bare C and bare Si)", "note": "No saddle was found. Its own record lists a doubt.", "r²SCAN+rVV10": 0.0}]}, {"quantity": "the reaction energy, in eV", "methods_and_checks": ["Plane-wave PAW DFT on slabs in the DFT code, with no zero-point terms. A learned potential proposed the structures, r²SCAN+rVV10 converged them, and any other method is a single point on those. This sort of step missed our check against measurements. Against the measured activation energy of acetylene's sticking on Si(001), with zero-point terms added and the lowest of our mechanisms, r²SCAN+rVV10 was 0.50 eV too low (311% of its size). On the same structures the error was 0.48 eV (302%) in HSE06-D3(BJ), 0.41 eV (255%) in rev-vdW-DF2, 0.01 eV (6%) in RPBE. An apparent activation energy of sticking is only a rough measure of the saddle's energy from the gas. RPBE has no dispersion term, so can put a state that dispersion binds, as it does a large adsorbed molecule, far too high. The methods' agreement is therefore also counted without it."], "members": [{"member": "(000-1) with bilayer steps, at an atom of a step's edge and the lower terrace's nearest (bare Si and bare C)", "note": "Its own record lists a doubt.", "r²SCAN+rVV10": -5.33, "HSE06-D3(BJ)": -5.71, "rev-vdW-DF2": -5.14, "RPBE": -4.51}, {"member": "(0001) with bilayer steps, at an atom of a step's edge and the lower terrace's nearest (bare C and bare Si)", "note": "Its own record lists a doubt.", "r²SCAN+rVV10": -5.32, "HSE06-D3(BJ)": -5.68, "rev-vdW-DF2": -5.17, "RPBE": -4.54}], "agreement": {"margin": 0.03, "all methods but RPBE": {"on_each_member's_sign": {"agree": 2, "disagree": 0}, "on_each_pair's_order": {"agree": 0, "disagree": 0, "too_close_to_tell": 1}}, "all methods": {"on_each_member's_sign": {"agree": 2, "disagree": 0}, "on_each_pair's_order": {"agree": 0, "disagree": 0, "too_close_to_tell": 1}}, "HSE06-D3(BJ) against r²SCAN+rVV10": {"on_each_member's_sign": {"agree": 2, "disagree": 0}, "on_each_pair's_order": {"agree": 0, "disagree": 0, "too_close_to_tell": 1}, "mean_difference": -0.37, "mean_absolute_difference_as_percent_of_the_mean_size": 6.9, "mean_absolute_difference_in_changes_between_members_as_percent_of_their_mean_size": null}, "rev-vdW-DF2 against r²SCAN+rVV10": {"on_each_member's_sign": {"agree": 2, "disagree": 0}, "on_each_pair's_order": {"agree": 0, "disagree": 0, "too_close_to_tell": 1}, "mean_difference": 0.17, "mean_absolute_difference_as_percent_of_the_mean_size": 3.2, "mean_absolute_difference_in_changes_between_members_as_percent_of_their_mean_size": null}, "RPBE against r²SCAN+rVV10": {"on_each_member's_sign": {"agree": 2, "disagree": 0}, "on_each_pair's_order": {"agree": 0, "disagree": 0, "too_close_to_tell": 1}, "mean_difference": 0.8, "mean_absolute_difference_as_percent_of_the_mean_size": 15.0, "mean_absolute_difference_in_changes_between_members_as_percent_of_their_mean_size": null}}}]}